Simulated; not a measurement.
{"formula": "NdPtGa", "space_group": "Pnma", "property": "optical response and colour of a metal", "method": {"name": "r²SCAN", "program": "our DFT code", "known_error": "In our tests on 21 metals, its reflectance near 633 nm missed the measured one by 4 percentage points in the median, but by 19 to 28 in copper, TiN and AuAl₂, and in an earlier test by 38 in VN."}, "notes": ["The spectrum is that of independent particles, without local fields or spin–orbit coupling. The free electrons' damping isn't calculated, but taken as 0.1 eV. The transitions between bands are smeared by 0.1 eV, and their lifetimes, which would smooth peaks and dips, are left out.", "A reflectance is a flat surface's at normal incidence, and the colour is that of its mirror reflection in daylight. They and ε are means over polarisations. The film is free-standing and has that mean ε, and the sunlight is AM1.5G. The sphere is far smaller than the wavelength, and a value for a range is a mean over photon energy.", "The 4f electrons of Nd are held in the core, so every transition from or to them is missing.", "The lowest plasmon is taken as the first energy at which ε₁ rises through zero with an ε₂ under 2, or under 5 if that zero is sharp. The strongest peak of energy loss can lie far higher. Over 8 eV ε₁ often grazes zero, so the plasmon can be many eV wide, and another zero could have counted. Its energy hasn't been tested against measurement.", "The remaining notes are on the crystal's structure and ground state.", "Nd is calculated as trivalent, with its 4f electrons held in the core, so their moment and levels are left out. Its PAW file is pslibrary's, regenerated with an added f projector that was set by agreement with VASP.", "The ground state's values with spin–orbit coupling are our DFT code's without it, plus the changes that VASP finds in r²SCAN, since our DFT code can't add it with our PAW files that hold 4f electrons in the core."], "caution": "The crystal's structure or ground state is in some doubt; see the notes after the results.", "values": {"unscreened_plasma_energy_of_free_electrons_eV": 3.63, "least_unscreened_plasma_energy_over_polarisations_eV": 2.98, "polarisation_of_plasmon_and_onset": "along b", "lowest_plasmon_eV": 14.05, "interband_onset_eV": null, "reflectance_percent": {"450 nm": 45, "550 nm": 48, "633 nm": 56, "650 nm": 58}, "permittivity_at_633_nm": {"ε1": -3.5, "ε2": 12}, "interband_ε2": {"0.5 eV": 88, "0.75 eV": 63, "1 eV": 48, "1.25 eV": 31, "1.5 eV": 18, "2 eV": 12, "3 eV": 9.4, "5 eV": 8.3}, "plasmonic_quality_−ε1/ε2_at_633_nm": 0.28, "colour_CIELAB": {"L*": 75, "a*": 4, "b*": 5, "C*": 6}, "sunlight_absorbed_by_an_opaque_piece_percent": 40, "daylight_through_a_10_nm_film_percent": 33, "width_of_hyperbolic_range_eV": 0.0, "absorption_of_a_small_sphere_in_water_um2_per_um3": {"400 to 700 nm": 21, "700 to 1350 nm": 5.3}, "mean_interband_ε2_from_800_to_2500_nm": 47}, "structure": {"cell": {"a": 7.179, "b": 4.482, "c": 7.735}, "sites": [["Nd", "4c", 0.0176, 0.25, 0.1973], ["Pt", "4c", 0.2856, 0.25, 0.9037], ["Ga", "4c", 0.1693, 0.25, 0.5767]], "relaxed_in": "r²SCAN", "starting_structure": "a calculated one from the Materials Project"}, "ground_state": {"method": "r²SCAN", "program": "our DFT code", "energy_above_hull_meV_per_atom": 0, "magnetic_order_without_4f_moments": "none"}, "notes_on_the_results": {"notes": ["The free electrons' plasma energy is 3.63 eV (3.7 along a, 4.1 along b and 3.0 along c). The plasmon is given for light polarised along b, where the crystal conducts best. That polarisation's ε₁ first rises through zero at 2.42 eV, but with an ε₂ of 7.5 that is too damped to count as a plasmon. The lowest zero that is sharp, or has little loss, is the plasmon at 14.05 eV.", "Up to 8 eV, the mean ε₂ of the transitions between bands has a local peak of 12 at 3.6 eV. For light polarised along b, the ε₂ of the transitions between bands is already over 1 at 0.3 eV, the lowest energy that is looked at, so no onset is given. A clear window, in which it stays under 1 just above the plasmon, is looked for only where the plasmon lies under 5 eV.", "At 633 nm, by axis, ε is −3.5 + 12i along a, −8.1 + 7.9i along b and 1.2 + 17i along c. Depending on the polarisation, it reflects 52% along a, 66% along b and 50% along c, a contrast of 16 points.", "The absorption of a small sphere of it in water has no strong, clear peak between 0.5 and 5 eV, but rises to 58 μm² per μm³ by 5 eV. The sphere's plasmon needs ε₁ near −3.5 and a small ε₂.", "From 2.42 eV to 3.30 eV, ε₁ is negative for one polarisation and positive for another, and that is the widest of several such stretches. But to count as hyperbolic it has to be larger in size than ε₂ in both, and no such range is 0.05 eV wide. Within that stretch it comes nearest at 2.98 eV, where ε is 2.4 + 8.2i along a, 1.6 + 9.3i along b and −3.1 + 11i along c.", "The remaining notes are on the crystal's structure and ground state.", "Learned potentials relaxed some other structures of this formula and put them higher, and DFT didn't calculate them, so one may still be lower."]}, "run_times": {"this_property": ["Our DFT code, r²SCAN single point with independent-particle optics (12 atoms, 224 k-points, 112 empty bands): 56 min on 4 vCPUs (AMD EPYC)."]}}